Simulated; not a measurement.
{"formula": "La4N2Se2S", "space_group": "C2/m", "property": "Seebeck coefficient against doping and temperature", "of": {"carriers": "electrons"}, "method": {"name": "Boltzmann equation at a constant relaxation time, on r²SCAN's bands with spin–orbit coupling", "program": "The DFT code and BoltzTraP2 26.3.1", "known_error": "In our only tests with gaps over 1 eV in r²SCAN, on three oxides and TiCoSb, whose gaps reach 2.2 eV, it fell short of all 14 measured coefficients, typically by a third."}, "notes": ["Each mass is that of one parabolic band with as many electrons and the same conductivity or Seebeck coefficient. Those are of the electrons alone, and count the undoped crystal's own among them.", "While one sign of carrier conducts, the coefficient depends on how the relaxation time changes with energy, and not on its length. The second set of values has scattering in proportion to the density of states, which in doped crystals missed measurements by more, nearly always falling short, and sometimes had the wrong sign.", "The highest power factor is sought among the dopings of 10¹⁷ to 10²¹ per cm³ that give the coefficient the carriers' own sign, and leave the Fermi level within 0.5 eV of the gap.", "Doping only moves the Fermi level in the static crystal's bands, which is crude at 10²¹ per cm³. Phonon drag and polarons are left out, and whether the crystal can be so doped or so heated isn't calculated.", "The remaining notes are on the crystal's structure and ground state.", "The gap in r²SCAN is typically 20 to 30% too narrow, by our tests."], "caution": "Some of these results are doubtful; see the notes after them.", "values": {"net_doping_per_cm3": [1e+18, 1e+19, 1e+20, 1e+21], "seebeck_coefficient_microvolt_per_K": {"300 K": [-570, -372, -178, -38], "600 K": [-638, -440, -243, -69], "900 K": [-652, -477, -280, -92]}, "seebeck_coefficient_with_scattering_by_density_of_states_microvolt_per_K": {"300 K": [-540, -343, -159, -27], "600 K": [-615, -417, -222, -74], "900 K": [-627, -464, -269, -106]}, "seebeck_coefficient_by_axis_microvolt_per_K": {"best conducting": {"300 K": [-575, -377, -183, -46], "600 K": [-647, -449, -252, -78], "900 K": [-681, -488, -291, -101]}, "second": {"300 K": [-560, -362, -166, 12], "600 K": [-609, -411, -211, 1], "900 K": [-597, -432, -232, -13]}, "third": {"300 K": [-519, -322, -132, -17], "600 K": [-588, -390, -194, -16], "900 K": [24, -413, -226, -27]}}, "conductivity_over_relaxation_time_1e18_per_ohm_m_s": {"300 K": [0.029, 0.29, 2.8, 22], "600 K": [0.026, 0.26, 2.6, 21], "900 K": [0.025, 0.24, 2.4, 21]}, "conductivity_over_relaxation_time_by_axis_1e18_per_ohm_m_s": {"best conducting": {"300 K": [0.063, 0.63, 6.3, 57], "600 K": [0.061, 0.61, 6.1, 56], "900 K": [0.06, 0.59, 5.9, 55]}, "second": {"300 K": [0.021, 0.21, 2.0, 9.0], "600 K": [0.017, 0.17, 1.6, 7.6], "900 K": [0.014, 0.13, 1.2, 6.3]}, "third": {"300 K": [0.002, 0.019, 0.15, 0.59], "600 K": [0.0012, 0.012, 0.11, 0.49], "900 K": [0.0015, 0.0088, 0.081, 0.41]}}, "undoped_seebeck_coefficient_microvolt_per_K": {"600 K": 11, "900 K": -104}, "undoped_seebeck_coefficient_with_scattering_by_density_of_states_microvolt_per_K": {"600 K": 392, "900 K": 63}, "undoped_seebeck_coefficient_by_axis_microvolt_per_K": {"best conducting": {"600 K": -869, "900 K": -652}, "second": {"600 K": 1079, "900 K": 727}, "third": {"600 K": 126, "900 K": 134}}, "undoped_conductivity_over_relaxation_time_1e18_per_ohm_m_s": {"600 K": 7.9e-05, "900 K": 0.0058}, "undoped_conductivity_over_relaxation_time_by_axis_1e18_per_ohm_m_s": {"best conducting": {"600 K": 0.0001, "900 K": 0.0089}, "second": {"600 K": 7.9e-05, "900 K": 0.0048}, "third": {"600 K": 5.5e-05, "900 K": 0.0037}}, "undoped_carriers_of_each_sign_per_cm3": {"600 K": 1400000000000000.0, "900 K": 1.3e+17}, "fermi_level_above_the_conduction_band_bottom_eV": {"300 K": [-0.11, -0.05, 0.02, 0.21], "600 K": [-0.27, -0.15, -0.02, 0.2], "900 K": [-0.44, -0.26, -0.08, 0.19]}, "conductivity_mass_in_electron_masses": {"300 K": [0.98, 0.98, 1.0, 1.3], "600 K": [1.1, 1.1, 1.1, 1.3], "900 K": [1.2, 1.2, 1.2, 1.4]}, "seebeck_mass_in_electron_masses": {"300 K": [1.8, 1.8, 1.7, 1.3], "600 K": [1.5, 1.5, 1.5, 1.2], "900 K": [1.4, 1.4, 1.3, 1.1]}, "highest_power_factor_over_relaxation_time_1e10_W_per_m_K2_s": {"300 K": 9.0, "600 K": 18, "900 K": 24}, "doping_at_that_power_factor_per_cm3": {"300 K": 1e+20, "600 K": 2e+20, "900 K": 4e+20}, "seebeck_coefficient_at_that_power_factor_microvolt_per_K": {"300 K": -165, "600 K": -170, "900 K": -173}, "gap_of_these_bands_eV": 1.17}, "structure": {"cell": {"a": 15.572, "b": 4.08, "c": 7.435, "beta": 109.98}, "sites": [["La", "4i", 0.2131, 0, 0.1705], ["La", "4i", 0.4632, 0, 0.2432], ["N", "4i", 0.3277, 0, 0.0183], ["Se", "4i", 0.1275, 0, 0.5377], ["S", "2a", 0, 0, 0]], "relaxed_in": "r²SCAN", "starting_structure": "a calculated one from the Alexandria database"}, "ground_state": {"method": "r²SCAN", "program": "dft", "energy_above_hull_meV_per_atom": 21, "magnetic_order": "none"}, "notes_on_the_results": {"notes": ["The undoped crystal's own electrons and holes change the coefficient by 10 μV/K or more up to 10¹⁸ per cm³ at 900 K, and the second set's often at heavier doping and lower temperature too. Those values hang on the gap, and on giving electrons and holes the same relaxation time. r²SCAN usually makes a gap too narrow. HSE06 gives these bands a gap of 1.62 eV.", "The bands have a gap of 1.17 eV, against a gap of 1.19 eV without spin–orbit coupling. r²SCAN puts empty f bands too low and filled ones too high, so these results would be unreliable if the narrow f bands of La lay near a band edge, which this calculation doesn't tell.", "Within 0.3 eV of their bottom, the conduction bands have minima at Γ (one valley).", "The sums count the calculated bands' states within 1.2 eV of the band edges, with BoltzTraP2's limit on the Fermi function's argument (fd._FD_XMAX) set to 60. For the second set, our script finds the mean squared velocity at each energy in bins of 0.005 meV, on up to eight randomly shifted k-meshes.", "BoltzTraP2 interpolated the bands from 216 k-points that symmetry leaves distinct, and misses further points near the edges by about 1 meV. As a check, the sums were repeated with those further points in the interpolation, with other random shifts. That changes the given tables of Seebeck coefficients and conductivities by 1% or less, with a coefficient's size taken as at least 86 μV/K and at most 500.", "The undoped values hang on the gap, and the coefficient above all on the assumption that electrons and holes have the same relaxation time. At 900 K the two sets disagree even in its sign, so the bands alone don't settle it. At 600 K they hold only for a perfect crystal, since a real one's defects can outnumber so few carriers. At 300 K so few carriers cross the gap that they aren't given.", "The values without an axis are for grains of all orientations side by side. In so low a symmetry the axes are the conductivity's principal ones, which are found anew at each doping and temperature. It can conduct under 5% as well along the third as it does at best, so the coefficient there is of little use, and a few carriers of the other sign can set it."]}, "run_times": {"this_property": ["r²SCAN+SOC single point with band energies, 3 runs (9 atoms, 48 k-points): from 18 s (bands at 58 k-points) to 42 s (bands at 139 k-points) on 16 vCPUs (AMD EPYC), summing to 81 s.", "BoltzTraP2, band interpolation and Boltzmann transport, 2 runs (9 atoms, 7 bands): 13 s (252 irreducible k-points) and 14 s (216 irreducible k-points) on 4 vCPUs (AMD EPYC).", "BoltzTraP2, band interpolation and search for valleys (9 atoms, 7 bands, 216 irreducible k-points): 3 s on 4 vCPUs (AMD EPYC).", "Together these used 24 vCPU-minutes."]}}